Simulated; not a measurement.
{"material": "amorphous Hf₆₃Ta₁₆La₁₄Sc₇ oxide", "family": "amorphous high-κ oxides", "design": {"base": "Hf", "second": "La", "second_percent": 14, "third": "Ta", "third_percent": 16, "fourth": "Sc", "fourth_percent": 7, "nitrogen": 0}, "nominal_atomic_percent": {"Hf": 21.18, "La": 4.71, "O": 66.39, "Sc": 2.35, "Ta": 5.38}, "method": "One cell of this glass, which learned potentials quenched from the melt and DFT then relaxed. One cell's values scatter about the glass's. Springs kept the hot anions from pairing. So fast a quench leaves more disorder than a real glass has, and the composition may really crystallise or unmix. VASP then calculated the cells in r²SCAN+rVV10 at one k-point, without spin. A cell counts as relaxed if no force is over 0.15 eV/Å. A learned potential proposes how the ions follow a strain or a field, and directions in which it slides are pinned. That can leave one cell's modulus a fifth too high. The moduli are Voigt's averages, an upper bound. Neighbours are counted within 1.32 times the cation's usual distance to its three nearest anions, and their means are over the cations. The mean bond length averages each kind of bond's median. The formation energy is from the elements' crystals and molecules, whose runs had their own cutoff and k-meshes, with no correction. The electrons' responses are plain r²SCAN's. The spectrum is of independent electrons on a finer mesh, with the empty bands raised by HSE06's shift. Tauc's line is fitted where α is 30,000 to 200,000 per cm, and no gap is given where it ends well below the cells' lowest transitions. The index is at 633 nm, from ε∞ in a finite field, with that spectrum's dispersion.", "check_against_measurements": {"summary": "Against measurements on dense films and bulk glasses of oxides and oxynitrides, this method's mean error, and its root-mean-square error in a change, were: density 1% low and 5% (45 cases); Young's modulus 18% low and 21% (29 cases); index 1% high and 3% (34 cases); dielectric constant κ 3% low and 37% (76 cases); Tauc gap 13% low and 23% (31 cases, and 1 with no value). Over amorphous materials of all sorts, they were 1% high and 2% for 50 bond lengths, and 1% high and 13% for 53 coordination numbers. No formation energy or thermal conductivity was compared.", "properties": {"density": {"bar": "met", "least_change_taken_as_resolved": "12%"}, "Young's modulus": {"bar": "missed, with an error in a change of 21% (23% among films), against a bar of 11% and 64% for predicting no change", "least_change_taken_as_resolved": "26%"}, "refractive index": {"bar": "missed, with an error in a change of 4.1% among films, against a bar of 3.5% and 19% for predicting no change", "least_change_taken_as_resolved": "7%"}, "dielectric constant κ": {"bar": "missed, with an error in a change of 37% (45% among films), against a bar of 15% and 90% for predicting no change", "least_change_taken_as_resolved": "57%"}, "Tauc gap": {"bar": "missed, with an error in a change of 23%, against a bar of 9% and 39% for predicting no change", "least_change_taken_as_resolved": "26%"}, "mean bond length": {"bar": "missed, with an error in a change of 2.7% among films, against a bar of 2% and 22% for predicting no change", "least_change_taken_as_resolved": "4%"}, "mean coordination number": {"bar": "missed, with an error in a change of 13% (15% among films), against a bar of 10% and 69% for predicting no change", "least_change_taken_as_resolved": "17%"}}}, "atoms_in_the_cell": {"Hf": 21, "La": 5, "O": 69, "Sc": 3, "Ta": 6}, "density_g_per_cm3": 8.431, "youngs_modulus_gpa": 129.226, "mean_coordination": 6.429, "mean_bond_length_angstrom": 2.156, "formation_energy_ev_per_atom": -3.628, "bulk_modulus_gpa": 120.735, "shear_modulus_gpa": 48.889, "failures": [], "structure_from_the_learned_potential": {"cubic_cell_side_angstrom": 11.052, "positions_angstrom": {"Hf": [[7.198, 6.606, 2.72], [9.862, 0.024, 8.639], [7.36, 3.656, 4.648], [2.351, 9.929, 5.864], [10.283, 7.903, 4.753], [0.563, 7.541, 7.745], [4.95, 2.368, 2.254], [10.994, 6.118, 2.205], [0.625, 1.327, 0.305], [1.922, 5.258, 5.335], [8.615, 3.518, 1.082], [6.198, 7.79, 10.691], [5.64, 4.807, 0.406], [3.709, 1.869, 9.775], [6.298, 9.669, 2.316], [10.395, 1.577, 5.799], [3.755, 10.152, 0.237], [7.722, 10.417, 5.762], [9.922, 4.804, 6.739], [9.485, 5.474, 9.767], [8.769, 0.875, 2.949]], "La": [[4.058, 5.169, 8.065], [4.442, 2.077, 5.888], [7.419, 7.169, 7.428], [3.405, 7.601, 2.604], [6.878, 0.691, 10.515]], "O": [[6.029, 8.722, 8.821], [3.355, 9.184, 4.458], [3.234, 6.53, 4.606], [3.601, 0.119, 6.86], [10.156, 4.904, 0.739], [8.484, 1.269, 4.916], [0.668, 8.794, 6.095], [9.491, 10.944, 6.67], [6.508, 2.998, 0.99], [1.978, 8.917, 0.888], [2.01, 8.364, 8.921], [1.435, 2.69, 1.694], [10.552, 9.186, 8.612], [9.264, 6.789, 3.3], [5.85, 7.957, 3.58], [8.414, 3.023, 3.023], [1.685, 2.889, 10.242], [1.38, 0.131, 2.083], [8.235, 7.16, 9.966], [9.84, 6.539, 7.897], [2.818, 2.618, 8.064], [0.494, 1.082, 7.464], [4.475, 1.176, 0.656], [10.073, 10.269, 3.052], [6.424, 5.07, 3.707], [8.362, 3.608, 10.108], [0.554, 3.483, 6.376], [10.849, 4.275, 8.73], [0.146, 6.908, 9.96], [1.396, 0.505, 4.983], [5.458, 6.352, 6.695], [5.848, 9.779, 0.222], [0.867, 5.051, 3.554], [6.239, 0.293, 6.891], [6.516, 3.257, 6.529], [10.801, 10.382, 0.2], [4.634, 11.026, 9.338], [11.009, 6.324, 5.703], [0.685, 8.024, 3.218], [5.779, 5.941, 9.79], [7.513, 10.259, 3.832], [1.962, 6.083, 7.249], [1.752, 6.215, 1.205], [3.315, 1.987, 3.592], [5.837, 2.525, 8.997], [2.732, 5.722, 10.007], [9.713, 1.723, 1.177], [5.897, 2.261, 3.992], [5.385, 6.607, 1.311], [7.58, 5.339, 1.145], [6.207, 9.009, 6.241], [4.285, 9.87, 2.146], [8.735, 8.55, 5.773], [7.404, 8.249, 1.383], [9.185, 2.849, 6.851], [3.393, 4.087, 5.914], [8.517, 5.112, 5.437], [7.141, 0.492, 1.805], [8.209, 1.327, 8.626], [3.749, 8.709, 7.001], [4.129, 4.143, 1.812], [3.967, 8.125, 10.742], [2.319, 0.435, 10.508], [8.508, 10.178, 9.876], [8.179, 4.881, 8.11], [10.334, 7.956, 1.113], [4.134, 3.719, 10.434], [10.781, 2.028, 3.839], [10.727, 1.645, 9.614]], "Sc": [[9.657, 8.614, 10.335], [2.459, 4.288, 0.542], [4.728, 7.722, 5.443]], "Ta": [[1.505, 1.533, 3.304], [5.062, 9.975, 7.649], [0.892, 2.726, 8.367], [0.212, 9.443, 1.809], [7.509, 3.011, 8.187], [2.08, 7.389, 10.485]]}}, "structure_relaxed_by_dft": {"cubic_cell_side_angstrom": 11.005, "positions_angstrom": {"Hf": [[7.19, 6.565, 2.694], [9.832, 0.036, 8.619], [7.34, 3.628, 4.649], [2.341, 9.908, 5.867], [10.236, 7.935, 4.703], [0.542, 7.533, 7.704], [4.993, 2.315, 2.25], [10.943, 6.071, 2.202], [0.633, 1.312, 0.31], [1.897, 5.25, 5.306], [8.604, 3.481, 1.073], [6.187, 7.751, 10.637], [5.635, 4.768, 0.393], [3.717, 1.864, 9.72], [6.273, 9.62, 2.31], [10.366, 1.579, 5.771], [3.738, 10.11, 0.228], [7.697, 10.382, 5.745], [9.872, 4.813, 6.689], [9.425, 5.453, 9.73], [8.731, 0.862, 2.952]], "La": [[4.041, 5.124, 8.036], [4.404, 2.07, 5.843], [7.381, 7.141, 7.394], [3.392, 7.572, 2.572], [6.854, 0.702, 10.481]], "O": [[5.999, 8.68, 8.781], [3.323, 9.174, 4.437], [3.208, 6.512, 4.573], [3.586, 0.145, 6.875], [10.14, 4.853, 0.728], [8.448, 1.262, 4.91], [0.657, 8.788, 6.055], [9.46, 10.907, 6.653], [6.512, 2.977, 0.975], [1.969, 8.884, 0.887], [1.991, 8.351, 8.876], [1.422, 2.689, 1.69], [10.489, 9.144, 8.577], [9.232, 6.756, 3.282], [5.834, 7.913, 3.558], [8.395, 3.005, 3.012], [1.693, 2.87, 10.209], [1.369, 0.126, 2.108], [8.187, 7.139, 9.913], [9.789, 6.515, 7.863], [2.817, 2.637, 8.019], [0.488, 1.073, 7.454], [4.447, 1.177, 0.636], [10.049, 10.162, 3.137], [6.407, 4.998, 3.629], [8.302, 3.564, 10.057], [0.528, 3.453, 6.333], [10.779, 4.258, 8.683], [0.126, 6.881, 9.909], [1.414, 0.571, 5.009], [5.416, 6.331, 6.652], [5.824, 9.725, 0.235], [0.839, 4.969, 3.542], [6.223, 0.314, 6.871], [6.434, 3.289, 6.514], [10.753, 10.33, 0.216], [4.62, 10.962, 9.315], [10.944, 6.332, 5.653], [0.721, 7.957, 3.192], [5.763, 5.905, 9.723], [7.503, 10.209, 3.811], [1.927, 6.052, 7.217], [1.749, 6.181, 1.207], [3.348, 1.952, 3.553], [5.786, 2.486, 8.959], [2.684, 5.685, 9.951], [9.648, 1.662, 1.164], [5.919, 2.215, 4.003], [5.386, 6.575, 1.292], [7.587, 5.324, 1.102], [6.168, 8.985, 6.194], [4.263, 9.845, 2.147], [8.698, 8.526, 5.766], [7.405, 8.212, 1.371], [9.096, 2.862, 6.78], [3.354, 4.064, 5.861], [8.435, 5.15, 5.424], [7.042, 0.533, 1.838], [8.19, 1.322, 8.585], [3.717, 8.679, 6.971], [4.146, 4.087, 1.793], [3.942, 8.075, 10.704], [2.301, 0.42, 10.453], [8.464, 10.137, 9.847], [8.137, 4.867, 8.082], [10.3, 7.907, 1.116], [4.129, 3.72, 10.364], [10.706, 1.981, 3.803], [10.682, 1.661, 9.594]], "Sc": [[9.61, 8.582, 10.315], [2.464, 4.262, 0.554], [4.699, 7.702, 5.409]], "Ta": [[1.514, 1.553, 3.298], [5.044, 9.945, 7.619], [0.895, 2.732, 8.336], [0.231, 9.392, 1.83], [7.475, 3.001, 8.143], [2.051, 7.358, 10.441]]}}, "run_times": ["melt and quench on the learned potential PET-MAD-S 1.6 (with VASP's single points, to correct its pressure), 6 runs (98 to 104 atoms): 4,525 to 10,614 s each on 4 vCPUs (AMD EPYC, Intel Xeon).", "r²SCAN+rVV10 relaxation in VASP, 6 runs (98 to 104 atoms): 654 to 6,585 s each on 16 vCPUs (AMD EPYC, Intel Xeon).", "r²SCAN response to a field in VASP, 4 runs (98 to 99 atoms): 2,054 to 3,970 s each on 16 vCPUs (AMD EPYC, Intel Xeon).", "r²SCAN+rVV10 force constants in VASP, 4 runs (98 to 99 atoms): 854 to 1,722 s each on 16 vCPUs (AMD EPYC).", "r²SCAN+rVV10 elastic constants in VASP, 6 runs (98 to 104 atoms): 1,663 to 2,507 s each on 16 vCPUs (AMD EPYC, Intel Xeon).", "HSE06 levels in VASP, 4 runs (98 to 99 atoms): 253 to 327 s each on 16 vCPUs (AMD EPYC).", "r²SCAN optical spectrum in VASP, 4 runs (98 to 99 atoms): 1,098 to 1,216 s each on 16 vCPUs (AMD EPYC, Intel Xeon).", "r²SCAN response to a field in VASP (again, by damped steps, as the Born charges had missed their sum rule) (98 atoms): 3,024 s on 16 vCPUs (AMD EPYC)."]}